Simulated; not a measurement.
{"formula": "Ba2PdAl3", "space_group": "P6_3/mmc", "property": "relaxed structure and formation energy", "method": {"name": "r²SCAN", "program": "dft", "known_error": "On alloys and other crystals with few anions or none in our tests, it missed measured formation enthalpies by 0.05 eV per atom and volumes by 1.5% on average. Its competing phases and elements may have used any of our builds. Put on one zero, their energies agreed within 0.13 meV per atom in nine of ten, but about one magnetic run in fifty ended in another state."}, "notes": ["A learned potential took the relaxation's first steps, and DFT finished it. No distortion of lower symmetry was looked for, except any that an order of spins or orbitals brings, so the crystal may be unstable against one.", "The hull is built from a list of measured and predicted phases of these elements, in the same method. Most of those were relaxed by a learned potential and then loosely by DFT, which in a few left the potential's cell as it was.", "In our tests the cohesive energies of 22 transition metals missed by 0.4 eV per atom on average, and a compound carries its elements' errors in proportion.", "The states at the Fermi level are averaged over about 0.1 eV.", "The formation energy is relative to bcc Ba, fcc Pd (ferromagnetic in r²SCAN, unlike the real metal; the moments lower that metal by about 10 meV per Pd atom) and fcc Al.", "Our list of phases has no other structure of this formula, so none was compared."], "structure": {"cell": {"a": 6.289, "c": 8.943}, "sites": [["Ba", "4f", "1/3", "2/3", 0.0483], ["Pd", "2a", 0, 0, 0], ["Al", "6h", 0.8585, 0.717, 0.25]], "relaxed_in": "r²SCAN", "before_relaxation": {"source": "a calculated one from the Alexandria database", "space_group": "P6_3/mmc", "cell": {"a": 6.27, "c": 9.036}, "sites": [["Ba", "4f", "1/3", "2/3", 0.0496], ["Pd", "2a", 0, 0, 0], ["Al", "6h", 0.8558, 0.7116, 0.25]]}}, "values": {"formation_energy_eV_per_atom": -0.412, "energy_above_hull_meV_per_atom": 104, "cohesive_energy_eV_per_atom": 3.57, "band_gap_eV": 0.0, "states_at_fermi_level_per_eV_per_atom": 0.56, "unenhanced_sommerfeld_coefficient_mJ_per_K2_per_mol_of_atoms": 1.32, "density_g_per_cm3": 5.01, "volume_Å3_per_atom": 25.52, "magnetic_order": "none", "dimensions_of_bonding": 3, "is_polar": false, "nearest_neighbours_Å": {"Al–Al": 2.67, "Pd–Al": 2.72, "Ba–Al": 3.39}, "neighbours": {"Ba": "9 Al (3 at 3.39 and 6 at 3.64 Å), 4 Ba (1 at 3.61 and 3 at 3.73 Å) and 3 Pd at 3.66 Å", "Pd": "6 Al at 2.72 Å and 6 Ba at 3.66 Å [icosahedron]", "Al": "2 Al at 2.67 Å, 2 Pd at 2.72 Å and 6 Ba (2 at 3.39 and 4 at 3.64 Å) [2 more Al at 3.62 Å]"}, "lowest_mixture_of_other_formulas": [{"formula": "BaPdAl2", "space_group": "Cmcm", "share_of_atoms": 0.667, "formation_energy_eV_per_atom": -0.642, "structure_is_by_analogy": true}, {"formula": "Ba4Al5", "space_group": "P6_3/mmc", "share_of_atoms": 0.3, "formation_energy_eV_per_atom": -0.292, "structure_is_from": "the Materials Project"}, {"formula": "Ba", "share_of_atoms": 0.033}], "energy_above_that_mixture_meV_per_atom": 104}, "notes_on_the_results": {"notes": ["No moments survive from a start with parallel spins."]}, "run_times": {"relaxation_and_ground_state": ["The learned potential PET-MAD, first guess at the structure, which DFT may not use (12 atoms): 14 s on 4 vCPUs (AMD EPYC).", "r²SCAN single point, 4 runs (12 atoms): from 9 s (144 k-points, light settings) to 18 s (144 k-points, spin-polarised, light settings) on 4 vCPUs (Intel Xeon), summing to 62 s.", "r²SCAN relaxation (12 atoms, 144 k-points, 5 steps): 9 s on 16 vCPUs (AMD EPYC).", "r²SCAN single point with band energies (12 atoms, 245 k-points, bands at 100 k-points): 9 s on 16 vCPUs (AMD EPYC).", "Together these used 9.9 vCPU-minutes."]}}